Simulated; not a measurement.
{"formula": "CsMgI3", "space_group": "P6_3/mmc", "property": "effective masses", "method": {"name": "r²SCAN+rVV10 without spin–orbit coupling or phonons, as the bare bands' conductivity masses, averaged over each edge's carriers at 300 K", "program": "The DFT code and BoltzTraP2 26.3.1", "known_error": "In our tests against HSE06 with spin–orbit coupling, r²SCAN's mean masses were 8% off for the electrons of 12 semiconductors and 13% off for the holes of nine, which were mostly too light."}, "notes": ["A carrier's mass is the harmonic mean over directions.", "The distance to the next band is the least at one k-point, among the states within 0.1 eV of the edge.", "Spin–orbit coupling on its heavy atoms can change the masses markedly.", "Coordinates of k are in the reciprocal axes of the conventional cell.", "The remaining notes are on the crystal's structure and ground state.", "The gap of a halide in r²SCAN+rVV10 is typically 25 to 35% too narrow, by our tests."], "caution": "The crystal's structure or ground state is in some doubt; see the notes after the results.", "structure": {"cell": {"a": 8.164, "c": 6.942}, "sites": [["Cs", "2c", "1/3", "2/3", 0.25], ["Mg", "2a", 0, 0, 0], ["I", "6h", 0.8347, 0.6694, 0.25]], "relaxed_in": "r²SCAN+rVV10", "starting_structure": "a calculated one from the Materials Project"}, "values": {"electron_mass_mₑ": 0.54, "electron_masses_by_direction_mₑ": {"in the ab plane": 0.56, "along c": 0.5}, "electron_density_of_states_mass_mₑ": 0.83, "effective_density_of_conduction_states_at_300_K_per_cm3": 1.9e+19, "conduction_bottom_at": "near k = (0, 0, 0.28)", "distance_to_the_next_conduction_band_eV": 0.46, "hole_mass_mₑ": 1.0, "hole_masses_by_direction_mₑ": {"in the ab plane": 0.89, "along c": 1.6}, "hole_density_of_states_mass_mₑ": 0.99, "effective_density_of_valence_states_at_300_K_per_cm3": 2.5e+19, "valence_top_at": "Γ", "distance_to_the_next_valence_band_eV": 0.19}, "ground_state": {"method": "r²SCAN+rVV10", "program": "dft", "energy_above_hull_meV_per_atom": 0, "magnetic_order": "none"}, "notes_on_the_results": {"notes": ["The remaining notes are on the crystal's structure and ground state.", "Learned potentials relaxed some other structures of this formula and put them higher, and DFT didn't calculate them, so one may still be lower."]}, "run_times": {"this_property": ["r²SCAN+rVV10 single point with band energies, 3 runs (10 atoms, 36 k-points): from 9 s (bands at 1 k-point) to 20 s (bands at 29 k-points) on 4 vCPUs (AMD EPYC), summing to 40 s.", "r²SCAN+rVV10 single point with band energies, 4 runs (10 atoms, 36 k-points): from 11 s (bands at 78 k-points) to 22 s (bands at 320 k-points) on 16 vCPUs (AMD EPYC), summing to 61 s.", "BoltzTraP2, band interpolation and Boltzmann transport (10 atoms, 8 bands, 190 irreducible k-points): 9 s on 4 vCPUs (AMD EPYC).", "Together these used 20 vCPU-minutes."]}}